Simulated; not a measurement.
{"material": "amorphous Ga₂O₃", "defect": "Te in place of Ga", "method": "These results are calculated by density functional theory, in the hybrid HSE06 unless a key names another functional. The film is modelled by 6 periodic cells, with no surface, which were chosen from 8 for a low energy and a wide gap. First the learned potential PET-MAD-S 1.6 quenched them from the melt at about 50 K/ps, with springs to keep hot anions from pairing. r²SCAN then aged each by keeping whichever of over 100 local disturbances lowered it, and r²SCAN+rVV10 relaxed it to zero stress. Plain r²SCAN then relaxed its atoms once more. Each site is a random Ga atom of a cell. The film only relaxes about the defect, and isn't melted or annealed with it, so an impurity that was there during growth may be bonded otherwise. Our plane-wave PAW DFT code relaxed each charge at fixed volume and spin, first in r²SCAN (500 eV) from distorted starts and from the neighbouring charges' structures, and then in HSE06 (450 eV) from the best of those, at the k-point (¼, ¼, ¼), with Γ too for the band edges. Spin–orbit coupling and zero-point motion are left out. Charged cells have Kumagai and Oba's correction, and vertical levels that of Gake et al., both in our own code, with the film's dielectric constants from perturbation theory in r²SCAN, at Γ in one to three of its cells.", "known_error": "In our tests, mostly on vacancies, H and main-group guests in oxides and nitrides, a site's thermodynamic level in HSE06 moved by 0.05 eV in VASP at the same structures (root mean square), by 0.2 in a cell four times as large, and by 0.2 with 60% more starts, which moved a mean of six sites by 0.1. Most hardly moved, and a few by 1 eV or more. Those starts moved HSE06's vertical levels by 0.4 eV, and formation energies in both HSE06 and r²SCAN by 0.2, apart from two sites in Si₃N₄. Where we compared them, HSE06's gaps of such cells lay from about 1.5 eV under measured ones (SiO₂ and AlN) to about 1 over (Nb₂O₅), so whether a level near an edge is in a real film's gap isn't settled.", "check_against_measurements": "In HSE06, eleven vertical levels in amorphous oxides were 0.9 eV from measured absorption, photoemission and detrapping energies (root mean square), which misses our bar of 0.6, though an absorption also has the attraction that these leave out. The error in a change was 1.2 eV, against 2.1 for predicting none. HSE06's thermodynamic levels in two silicate glasses failed against redox potentials in melts: under 80% of pairs were in order, and changes were worse than predicting none. A melt compensates each charge and these cells don't, and the errors follow the defect's charge, by about 1 eV for each unit.", "definitions": "A level is the Fermi level at which two relaxed charges are equal in energy, whatever barrier lies between them. A vertical level keeps the atoms of its first charge, and has no attraction between electron and hole. Each method's edges are its own highest filled and lowest empty levels of the same cell with nothing added. They can be tail states, and they and the film's own traps can lie on the miscoordinated atoms that a fast quench leaves. U is the level at which a charge gains an electron less that at which it loses one. It is given only at sites where every carrier is on or beside the defect, and the spin on the Te changes in both steps with no bond between anions made or broken, so its mean needn't be the difference of the mean levels. A carrier counts as spread if under about half of it lies in a sphere of 15 atoms' volume. So small a cell can't hold a shallow, hydrogen-like state. A state with no unpaired electron is spin-restricted. Each method has its own state of each charge, which is the lowest that it found, except that one with a spread carrier has to be 0.7 eV lower to count, and one with a carrier trapped elsewhere 0.5 eV. Charges that weren't tried can be lower, as the film itself can trap further carriers. A bond is any contact within 0.45 Å of the covalent radii's sum that no third atom bridges at over 80°. Formation energies have the Fermi level at the method's own valence edge, and exchange atoms with trigonal Te and α-Ga. They leave out what the glass itself gained, where undoing the defect shows a gain. If the Te held all the change, its formal valence would be the charge plus 3. An atom's spin or share is that in its Voronoi cell.", "charges_tried": ["+3", "+2", "+1", "0"], "site": "3 of 6", "place_angstrom": [10.37, 1.89, 3.12], "bonds_of_the_Ga_that_was_there_in_r2scan": "O at 1.82, O at 1.83, O at 1.86, O at 1.87 Å", "the_host_cells_atoms_by_number_of_bonds_in_r2scan": {"Ga": {"4": 22, "5": 18, "6": 2}, "O": {"2": 3, "3": 56, "4": 4}}, "structure_before_relaxing_made_from_the_r2scan_host": {"lattice_angstrom": [[10.806, -0.07, -0.035], [-0.07, 10.583, -0.112], [-0.035, -0.112, 10.745]], "positions_angstrom": {"Ga1": [9.25, 9.66, 7.67], "Ga2": [9.23, 6.94, 7.1], "Ga3": [9.33, 4.71, 9.43], "Ga4": [7.07, 9.95, 10.01], "Ga5": [5.19, 6.93, 9.35], "Ga6": [2.98, 9.05, 2.95], "Ga7": [3.52, 6.32, 3.69], "Ga8": [4.7, 2.98, 5.58], "Ga9": [5.3, 7.41, 1.64], "Ga10": [4.58, 8.32, 5.96], "Ga11": [6.98, 2.64, 0.25], "Ga12": [6.96, 1.22, 7.16], "Ga13": [1.47, 4.55, 2.58], "Ga14": [0.19, 9.32, 2.29], "Ga15": [6.44, 6.15, 4.71], "Ga16": [2.56, 6.43, 0.53], "Ga17": [10.35, 1.29, 6.19], "Ga18": [8.07, 5.56, 0.99], "Ga19": [6.03, 4.12, 8.46], "Ga20": [1.74, 10.31, -0.12], "Ga21": [2.32, 7.9, 8.3], "Ga22": [1.24, 3.4, 8.19], "Ga23": [3.61, 5.46, 6.91], "Ga24": [7.68, 8.98, 5.11], "Ga25": [8.5, 3.92, 6.48], "Ga26": [1.06, 5.81, 5.72], "Ga27": [9.66, 6.29, 3.71], "Ga28": [7.96, 0.65, 2.39], "Ga29": [4.7, 3.48, 2.39], "Ga30": [4.65, 10.1, 8.8], "Ga31": [5.39, 0.29, 4.36], "Ga32": [8.11, 8.37, 2.28], "Ga33": [7.47, 3.68, 3.42], "Ga34": [2.36, 1.11, 4.75], "Ga35": [1.15, 9.05, 5.66], "Ga36": [2.24, 0.47, 7.78], "Ga37": [9.81, 0.41, 0.25], "Ga38": [1.0, 3.13, 0.18], "Ga39": [4.85, 0.37, 1.41], "Ga40": [10.54, 7.56, 10.1], "Ga41": [3.93, 2.06, 10.05], "O42": [7.3, 3.02, 7.6], "O43": [4.03, 2.16, 1.29], "O44": [7.8, 7.31, 4.15], "O45": [8.97, 5.25, 7.72], "O46": [2.43, 10.4, 5.97], "O47": [5.88, 9.41, 5.22], "O48": [7.6, 4.71, 5.08], "O49": [1.52, 7.55, 6.65], "O50": [6.42, -0.01, 8.35], "O51": [4.71, 4.01, 7.12], "O52": [0.65, 1.14, 10.65], "O53": [0.64, 2.98, 2.08], "O54": [6.47, 5.82, 8.82], "O55": [2.88, 5.59, 5.24], "O56": [3.67, 0.01, 10.57], "O57": [6.49, 3.72, 1.75], "O58": [2.41, 3.07, 9.69], "O59": [0.94, 1.73, 7.51], "O60": [1.57, 7.26, 9.98], "O61": [0.52, 1.32, 4.57], "O62": [8.13, 8.39, 6.76], "O63": [10.63, 9.95, 6.46], "O64": [3.3, 4.61, 2.74], "O65": [6.13, 0.89, 2.8], "O66": [9.85, 7.72, 2.46], "O67": [3.65, 0.28, 3.68], "O68": [5.66, 8.67, 9.78], "O69": [8.1, 9.8, 3.56], "O70": [9.49, 6.14, 10.61], "O71": [8.54, 1.73, 0.84], "O72": [4.73, 9.13, 1.98], "O73": [5.32, 6.62, 6.1], "O74": [4.41, 6.54, 0.26], "O75": [7.93, 4.1, 10.45], "O76": [6.15, 0.88, 0.12], "O77": [3.61, 6.48, 8.43], "O78": [10.01, 7.96, 8.4], "O79": [10.68, 3.52, 9.43], "O80": [7.88, 9.71, 0.99], "O81": [1.64, 4.89, 7.27], "O82": [8.57, 0.55, 6.6], "O83": [5.33, 6.34, 3.2], "O84": [2.98, 2.71, 5.21], "O85": [10.66, 9.24, 0.26], "O86": [1.43, 5.0, 0.78], "O87": [1.9, 9.82, 1.63], "O88": [10.09, 0.29, 2.22], "O89": [3.86, 1.15, 8.33], "O90": [1.13, 9.03, 3.87], "O91": [0.55, 5.44, 3.86], "O92": [7.11, 7.12, 1.27], "O93": [5.56, 3.56, 4.05], "O94": [5.72, 1.45, 5.79], "O95": [3.53, 8.1, 4.49], "O96": [8.68, 5.05, 2.66], "O97": [2.68, 7.2, 2.23], "O98": [8.57, 2.17, 3.53], "O99": [9.99, 3.09, 6.06], "O100": [3.92, 8.87, 7.59], "O101": [8.78, 10.36, 9.31], "O102": [1.69, 9.66, 8.81], "O103": [5.48, 3.07, 9.85], "O104": [10.1, 6.5, 5.55], "Te105": [10.37, 1.89, 3.12]}}, "gap_in_hse06_ev": 3.79, "gap_in_r2scan_ev": 2.62, "levels": [{"charges": "+3/+2", "above_valence_edge_in_hse06_ev": 1.55, "below_conduction_edge_in_hse06_ev": 2.24, "above_valence_edge_in_r2scan_ev": 0.59}, {"charges": "+2/+1", "above_valence_edge_in_hse06_ev": 0.71, "below_conduction_edge_in_hse06_ev": 3.08, "above_valence_edge_in_r2scan_ev": -0.06}, {"charges": "+1/0", "above_valence_edge_in_hse06_ev": 4.0, "below_conduction_edge_in_hse06_ev": -0.21, "above_valence_edge_in_r2scan_ev": 3.09, "notes_on_hse06": ["Here it lies above the conduction edge, so charge 0 is at best metastable."]}, {"charges": "+3/+1", "above_valence_edge_in_hse06_ev": 1.13, "below_conduction_edge_in_hse06_ev": 2.66, "above_valence_edge_in_r2scan_ev": 0.27}], "vertical_levels": [{"from_charge": "+3", "to_charge": "+2", "above_valence_edge_in_hse06_ev": 3.23, "below_conduction_edge_in_hse06_ev": 0.56}, {"from_charge": "+2", "to_charge": "+3", "above_valence_edge_in_hse06_ev": -0.42, "below_conduction_edge_in_hse06_ev": 4.21, "notes_on_hse06": ["Here it lies within the valence band."]}, {"from_charge": "+2", "to_charge": "+1", "above_valence_edge_in_hse06_ev": 2.39, "below_conduction_edge_in_hse06_ev": 1.4}, {"from_charge": "+1", "to_charge": "+2", "above_valence_edge_in_hse06_ev": -0.3, "below_conduction_edge_in_hse06_ev": 4.09, "notes_on_hse06": ["Here it lies within the valence band."]}, {"from_charge": "0", "to_charge": "+1", "above_valence_edge_in_hse06_ev": 2.27, "below_conduction_edge_in_hse06_ev": 1.52}], "u_by_charge_in_hse06_ev": {"+2": -0.84, "+1": 3.29}, "states_in_hse06": [{"charge": "+3", "unpaired_electrons": 0, "lowest_of_the_charges_tried_at_fermi_levels": "below 1.13 eV", "formation_energy_in_r2scan_ev": 1.28, "correction_included_in_hse06_ev": 1.86, "bonds_of_the_added_Te": "O at 1.83, O at 1.84, O at 1.85, O at 1.91, O at 1.92 Å", "other_minima": [{"uncorrected_energy_over_this_in_hse06_ev": 0.08, "unpaired_electrons": 0}], "unpaired_electrons_tried_in_either_method": [0, 2], "starts": {"HSE06": 3, "r²SCAN": 15}, "largest_force_ev_per_angstrom": 0.03, "relaxed_positions_of_atoms_that_moved_over_0.15_angstrom": {"Ga1": [9.38, 9.52, 7.75], "Ga4": [7.12, 10.01, 9.88], "Ga6": [3.05, 8.91, 3.0], "Ga7": [3.62, 6.26, 3.81], "Ga8": [4.54, 3.01, 5.58], "Ga10": [4.72, 8.28, 6.01], "Ga11": [6.74, 2.86, 0.24], "Ga12": [6.85, 1.25, 7.06], "Ga14": [0.42, 9.05, 2.21], "Ga15": [6.59, 6.4, 4.72], "Ga17": [10.17, 1.2, 6.19], "Ga19": [5.91, 4.13, 8.37], "Ga22": [0.67, 3.32, 7.87], "Ga23": [3.27, 5.26, 7.13], "Ga24": [7.8, 9.35, 5.15], "Ga28": [7.46, 0.49, 2.03], "Ga33": [7.37, 3.84, 3.47], "Ga37": [9.87, 0.19, 0.27], "Ga38": [1.02, 3.15, 0.0], "Ga39": [4.48, 0.4, 1.62], "Ga41": [3.8, 2.09, 9.98], "O42": [7.18, 3.04, 7.49], "O44": [7.95, 7.55, 4.14], "O48": [7.66, 4.85, 5.06], "O50": [6.4, 0.19, 8.44], "O51": [4.54, 3.98, 7.14], "O54": [6.46, 5.73, 8.96], "O58": [2.31, 3.01, 9.5], "O59": [0.79, 1.55, 7.49], "O61": [0.32, 1.45, 4.51], "O63": [10.46, 9.89, 6.29], "O65": [5.91, 0.97, 2.84], "O69": [8.06, 9.99, 3.38], "O71": [8.89, 1.72, 1.43], "O73": [5.62, 6.72, 6.18], "O75": [7.96, 4.05, 10.61], "O76": [6.6, 1.01, 0.35], "O79": [10.52, 3.47, 9.41], "O80": [8.13, 9.7, 0.81], "O81": [1.41, 4.86, 7.26], "O82": [8.36, 0.52, 6.26], "O84": [2.84, 2.71, 5.08], "O85": [10.77, 9.14, 0.23], "O87": [2.09, 9.62, 1.52], "O88": [10.47, 0.11, 2.29], "O94": [5.46, 1.42, 5.84], "O98": [8.7, 2.47, 3.92], "O99": [9.97, 3.04, 6.5], "O101": [8.87, 10.47, 9.23], "Te105": [10.09, 1.79, 2.92]}}, {"charge": "+2", "unpaired_electrons": 1, "carriers": "on or beside the defect", "formation_energy_in_r2scan_ev": 1.87, "correction_included_in_hse06_ev": 0.93, "bonds_of_the_added_Te": "O at 1.87, O at 1.97, O at 1.99, O at 2.02, O at 2.08 Å", "atoms_with_most_spin": [{"atom": "O98", "spin": 0.28, "from_the_added_atom_angstrom": 2.0, "bonds": "Ga at 1.92, Te at 2.02, Ga at 2.15 Å"}, {"atom": "Te105", "spin": 0.27}, {"atom": "O53", "spin": 0.19, "from_the_added_atom_angstrom": 2.0, "bonds": "Ga at 1.91, Te at 1.97, Ga at 1.97 Å"}, {"atom": "O61", "spin": 0.11, "from_the_added_atom_angstrom": 2.0, "bonds": "Ga at 1.91, Ga at 1.96, Te at 1.99 Å"}], "unpaired_electrons_tried_in_either_method": [1], "starts": {"HSE06": 2, "r²SCAN": 18}, "largest_force_ev_per_angstrom": 0.018, "relaxed_positions_of_atoms_that_moved_over_0.15_angstrom": {"Ga11": [6.82, 2.82, 0.27], "Ga14": [0.34, 9.14, 2.26], "Ga15": [6.52, 6.32, 4.73], "Ga24": [7.77, 9.23, 5.16], "Ga28": [7.64, 0.6, 2.24], "Ga31": [5.27, 0.27, 4.45], "Ga33": [7.33, 3.74, 3.48], "Ga37": [9.88, 0.28, 0.28], "O44": [7.9, 7.44, 4.17], "O50": [6.38, 0.23, 8.53], "O53": [0.88, 2.86, 2.05], "O61": [0.38, 1.33, 4.5], "O65": [5.95, 0.92, 2.89], "O71": [8.95, 1.78, 1.23], "O76": [6.5, 0.98, 0.45], "O80": [8.06, 9.74, 0.93], "O82": [8.42, 0.42, 6.46], "O87": [2.02, 9.67, 1.54], "O88": [10.39, 0.21, 2.3], "O94": [5.54, 1.43, 5.87], "O98": [8.27, 2.08, 3.67], "Te105": [10.15, 1.96, 2.92]}}, {"charge": "+1", "unpaired_electrons": 0, "carriers": "on or beside the defect", "lowest_of_the_charges_tried_at_fermi_levels": "above 1.13 eV", "formation_energy_in_r2scan_ev": 1.81, "correction_included_in_hse06_ev": 0.32, "bonds_of_the_added_Te": "O at 1.93, O at 1.94, O at 2.07, O at 2.08 Å", "unpaired_electrons_tried_in_either_method": [0, 2], "starts": {"HSE06": 2, "r²SCAN": 23}, "largest_force_ev_per_angstrom": 0.013, "relaxed_positions_of_atoms_that_moved_over_0.15_angstrom": {"O53": [1.11, 2.81, 2.05], "O88": [10.18, 0.5, 2.34], "O98": [8.29, 2.04, 3.62], "O99": [9.86, 2.98, 5.8], "Te105": [10.32, 2.21, 3.25]}}, {"charge": "0", "unpaired_electrons": 1, "carriers": "on or beside the defect", "formation_energy_in_r2scan_ev": 4.89, "bonds_of_the_added_Te": "O at 1.99, O at 2.10, O at 2.11, O at 2.34 Å", "atoms_with_most_spin": [{"atom": "Te105", "spin": 0.57}, {"atom": "O88", "spin": 0.13, "from_the_added_atom_angstrom": 2.3, "bonds": "Ga at 1.88, Ga at 1.98, Ga at 2.11, Te at 2.34 Å"}], "unpaired_electrons_tried_in_either_method": [1], "starts": {"HSE06": 1, "r²SCAN": 19}, "largest_force_ev_per_angstrom": 0.028, "relaxed_positions_of_atoms_that_moved_over_0.15_angstrom": {"Ga13": [1.63, 4.63, 2.56], "Ga15": [6.51, 6.29, 4.77], "Ga24": [7.77, 9.16, 5.22], "Ga33": [7.33, 3.68, 3.49], "O53": [1.26, 2.86, 2.09], "O61": [0.41, 1.26, 4.49], "O64": [3.44, 4.74, 2.68], "O82": [8.44, 0.36, 6.46], "O98": [8.31, 2.11, 3.7], "O99": [9.85, 2.95, 6.04], "Te105": [10.32, 2.46, 3.2]}}]}